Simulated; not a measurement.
{"formula": "Cr3S4", "space_group": "P6_3/m", "property": "magnetic ground state among collinear orders", "method": {"name": "r²SCAN", "program": "dft", "known_error": "On metals of V to Ni other than oxides and halides in our tests, it told rightly whether a magnet has a net moment or is an antiferromagnet in 82 of 96, made strong magnets' net moments 14% too large on average, and gave moments to 13 of 22 that have no magnetic order. Its competing phases and elements may have used any of our builds. Put on one zero, their energies agreed within 0.13 meV per atom in nine of ten, but about one magnetic run in fifty ended in another state."}, "notes": ["The moments are spins alone, and a site's is that within a sphere whose radius is about 0.4 of its atom's shortest bond.", "A label such as S2 counts that element's sites, in the structure's order.", "Plain r²SCAN's moments in the antiferromagnetic metals that we tested were about right where the measured ones are large, but 1 to 2 μB too high where those are about 2 μB or less. Plain r²SCAN also gives moments, small or large, to many metals that have no magnetic order.", "Without a U, r²SCAN can turn an insulating sulfide or selenide with moments into a metal, as r²SCAN did GaV₄S₈ in our tests, though most such metals had no gap in HSE06 either.", "r²SCAN's large moments on Cr made several metals' volumes over 5% too large in our tests."], "caution": "Some of these results are doubtful; see the notes after them.", "values": {"magnetic_order": "antiferromagnetic", "kind_of_order_is_decided_in_this_method": true, "net_moment_μB_per_formula_unit": 0.0, "site_moments_μB": {"Cr": [2.8, -2.8, 2.77, -2.77], "S2": [0.03, -0.03]}, "list_of_orders": [{"order": "spins opposed in 2/3 of the Cr–Cr pairs at 3.17 Å, 2/3 at 3.31 Å, none at 4.41 Å and 2/3 at 4.74 Å", "energy_meV_per_magnetic_atom": -22}, {"order": "spins opposed in 2/3 of the Cr–Cr pairs at 3.17 Å, 2/3 at 3.31 Å, 1/3 at 4.41 Å and 2/3 at 4.74 Å", "energy_meV_per_magnetic_atom": -13.0}, {"order": "the ground state's order (spins opposed in 2/3 of the Cr–Cr pairs at 3.17 Å, all at 3.31 Å, 1/3 at 4.41 Å and 2/3 at 4.74 Å)", "energy_meV_per_magnetic_atom": -12.4}, {"order": "spins opposed in 2/3 of the Cr–Cr pairs at 3.17 Å, 1/3 at 3.31 Å, 2/3 at 4.41 Å and 2/3 at 4.74 Å", "energy_meV_per_magnetic_atom": -5.0}, {"order": "parallel spins", "energy_meV_per_magnetic_atom": 0}]}, "structure": {"cell": {"a": 9.25, "c": 3.487}, "sites": [["Cr", "6h", 0.4825, 0.1323, 0.25], ["S", "2c", "1/3", "2/3", 0.25], ["S", "6h", 0.3555, 0.3131, 0.25]], "relaxed_in": "r²SCAN", "starting_structure": "a guess, made by putting other elements into another crystal's structure, and relaxing or resizing it with learned potentials"}, "ground_state": {"method": "r²SCAN", "program": "dft", "energy_above_hull_meV_per_atom": 60}, "notes_on_the_results": {"notes": ["By their coarse meshes of k-points, the list's energies can be several meV off.", "The crystal lies 60 meV per atom above another structure of this formula, one from the Materials Project in space group C2/m.", "Spins are opposed in 2/3 of the Cr–Cr pairs at 3.09 Å and in all at 3.15 Å.", "This is the lowest state found from 13 collinear starts. The list's distances and energies, per Cr, are from rougher runs with fewer k-points, on the structure relaxed from parallel spins. With the two compared states relaxed and with the full k-points, this state lies 48 meV per Cr below parallel spins. The order that is lowest in the list ends 0.7 meV per Cr above this one. The list leaves out further states, from +0.8 up.", "By our own fit to the orders' energies, the Cr–Cr pairs at 3.17 Å favour opposed spins, yet this order has 1/3 of them parallel. So a non-collinear order, which this search leaves out, may be lower on the undistorted crystal, although this order's distortion can make up for that.", "In its magnetic order, a distortion strains the crystal by up to 0.6% and shifts atoms by up to 0.03 Å, which is averaged out in the structure that is given. Before that averaging, 1/3 of Cr has 6 S at 2.36 to 2.50 Å, 1/3 has 6 S (2 at 2.36, 1 at 2.42 and 3 at 2.49 Å) and 1/3 has 6 S at 2.36 to 2.50 Å."]}}